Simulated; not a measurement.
{"formula": "V", "space_group": "Im-3m", "property": "sound speeds, the Debye temperature, and rough estimates of the thermal conductivity", "method": {"name": "Christoffel's equation for sound, starting from the crystal as relaxed in optB86b-vdW", "program": "VASP 6.6.1", "run_in": "optB86b-vdW", "by_quantity": ["Debye temperature, longitudinal speed of sound, transverse speed of sound: optB86b-vdW, from the elastic constants"], "in_general": "The elastic constants, from strained cells in the ground state's own method, give the speeds and the Debye temperature. Cahill's model gives the conductivity of a glass, and Slack's formula a rough one for the crystal, with no scattering calculated and the anharmonicity guessed from Poisson's ratio. In our test on 51 measured crystals, with r²SCAN's elastic constants, Slack's was typically off by a factor of 2.6, either way. The ground state's own program gives the stresses. Our own scripts fit the elastic constants to them, and apply the published formulas."}, "structure": {"cell": {"a": 2.972}, "sites": [["V", "2a", 0, 0, 0]], "relaxed_in": "optB86b-vdW", "starting_structure": "a measured one from the Crystallography Open Database"}, "values": {"longitudinal_sound_speed_of_a_polycrystal_in_km/s": 5.96, "shear_sound_speed_of_a_polycrystal_in_km/s": 2.1, "Debye_mean_of_the_sound_speeds_in_km/s": 2.29, "highest_sound_speed_in_any_direction_in_km/s": 6.55, "lowest_sound_speed_in_any_direction_in_km/s": 1.55, "acoustic_impedance_of_a_polycrystal_in_MRayl": 38.4, "Debye_temperature_from_the_elastic_constants_in_K": 289, "least_lattice_thermal_conductivity_at_300_K_by_Cahill's_model_in_W/(m_K)": 0.87, "lattice_thermal_conductivity_at_300_K_by_Slack's_formula_in_W/(m_K)": null}, "notes_on_the_results": {"notes": ["Sound, from the elastic constants by VASP's optB86b-vdW: in a polycrystal 5.96 km/s lengthwise and 2.10 in shear, from a bulk modulus of 191 GPa, a shear modulus of 28.5 GPa and a density of 6.44 g/cm³. Its acoustic impedance is 38.4 MRayl.", "The three waves' speeds in km/s are 6.55, 1.55 and 1.55 along a. Over all directions they range from 1.55 to 6.55.", "Debye temperature: 289 K, from a mean speed of 2.29 km/s, which is over the single crystal's directions and weights the slowest waves most.", "Cahill's model gives 0.87 W/(m K) at 300 K for the conductivity that its lattice would have as a glass, which is roughly the least that it could have.", "In optB86b-vdW it is a metal, whose electrons carry and scatter heat, so Slack's estimate is left out."]}, "run_times": {"this_calculation": ["The learned potential PET-OMat, finite-difference Hessian to precondition DFT's relaxation, 2 runs (1 atom): 1 s each on 4 vCPUs (AMD EPYC).", "VASP, optB86b-vdW relaxation in a fixed cell for the elastic constants, 2 runs (1 atom, 32×32×32 k-mesh, 1 step): 96 s to 1.9 min each on 16 vCPUs.", "Together these used 56 vCPU-minutes."]}}